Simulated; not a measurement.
{"formula": "La2MgMnO6", "space_group": "C2/m", "property": "altermagnetism and spin splitting", "method": {"name": "r²SCAN+U (U = 1.7 eV on Mn)", "program": "dft", "known_error": "Its classing of a given order agreed with a second analysis for all 137 antiferromagnets in our tests, so it is as sure as the calculated order and structure."}, "notes": ["These values belong to the calculated collinear order, which may well not be the real one, and another order would have others.", "The remaining notes are on the crystal's structure and ground state.", "In our tests on oxides, the gap in r²SCAN with a U missed measured ones by 0.5 eV on average, and was about as often too wide as too narrow.", "r²SCAN+U can choose the wrong magnetic order, or give one to a crystal that really has none."], "structure": {"cell": {"a": 9.481, "b": 5.462, "c": 5.527, "beta": 125.37}, "sites": [["La", "4i", 0.2496, 0, 0.7446], ["Mg", "2a", 0, 0, 0], ["Mn", "2d", 0, 0.5, 0.5], ["O", "4i", 0.2595, 0, 0.1898], ["O", "8j", 0.0376, 0.2573, 0.2979]], "relaxed_in": "r²SCAN+U (U = 1.7 eV on Mn)", "starting_structure": "a calculated one from the Alexandria database"}, "values": {"is_altermagnet": false, "largest_spin_moment_within_a_sphere_μB": 2.57}, "ground_state": {"method": "r²SCAN+U", "program": "dft", "energy_above_hull_meV_per_atom": 0, "magnetic_order": "antiferromagnetic"}, "notes_on_the_results": {"notes": ["In the calculated order, spins are opposed in 2/3 of the Mn–Mn pairs at 5.47 Å and in half at 5.49 Å. The real crystal's pattern can be another.", "It isn't an altermagnet, since a translation takes one spin's atoms to the other's, which makes the two spins' bands the same at every k-point. None of the orders that were searched is one."]}}